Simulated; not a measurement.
{"formula": "Zr3Fe3NiGe2", "space_group": "P-62m", "property": "band gap", "method": {"name": "HSE06, without phonons or spin–orbit coupling", "program": "dft", "known_error": "In our tests HSE06 closed several narrow gaps, of up to 0.3 eV, and an optical one of 0.75 eV. A zero can also be false where the real crystal has a lower symmetry."}, "notes": ["The remaining notes are on the crystal's structure and ground state.", "r²SCAN puts the magnetic metals Cr, Fe and Co too low in energy beside many of their compounds, so one that has been made can seem unstable, most of all where that element is among its competing phases.", "r²SCAN can give a metal moments that are too large, or that the real one lacks, and can choose the wrong order."], "values": {"band_gap_eV": 0.0}, "structure": {"cell": {"a": 6.721, "c": 3.684}, "sites": [["Zr", "3f", 0.4016, 0, 0], ["Fe", "3g", 0.761, 0, 0.5], ["Ni", "1a", 0, 0, 0], ["Ge", "2d", "1/3", "2/3", 0.5]], "relaxed_in": "r²SCAN", "starting_structure": "a calculated one from the Alexandria database"}, "ground_state": {"method": "r²SCAN", "program": "dft", "energy_above_hull_meV_per_atom": 88, "band_gap_eV": 0.0, "magnetic_order": "ferromagnetic"}, "notes_on_the_results": {"notes": ["Neither spin has a gap at the Fermi level in HSE06."]}, "run_times": {"this_property": ["HSE06 single point with band energies (9 atoms, 128 k-points, bands at 4 k-points, spin-polarised): 84 s on 16 vCPUs (AMD EPYC).", "HSE06 single point (9 atoms, 128 k-points, spin-polarised): 61 s on 16 vCPUs (AMD EPYC).", "Together these used 39 vCPU-minutes."]}}